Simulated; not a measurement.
{"what": "The least recoil energy that knocks NH₂ off a surface, as in sputtering and in the ion step of plasma atomic layer etching", "surface": "a rearranged form of amorphous Si₃N₄ with NH₂ and NH", "kick": "It's given to the group NH₂, led by its N, along the outward normal. All its atoms get the same velocity, whereas a real collision usually hits one. Of a recoil of the N alone, only 87% would be the motion of the group as a whole, so its threshold could be quite different.", "series": "Other records change the material, its ending, the modifier, its coverage, the kicked atoms or the angle.", "method": "Born–Oppenheimer molecular dynamics in plane-wave PAW DFT, with r²SCAN in VASP, a cutoff of 400 eV and no dipole correction. It has Γ alone, Gaussian smearing of 0.08 eV, whose free energy it follows, and the PAW files H, N and Si.", "search": "The kicked atoms are given one common velocity, and the rest start still, at 0 K. Velocity Verlet moves them on VASP's forces, with no thermostat and a time step that keeps each move under about 0.1 Å. As bonds stretch, the electrons are solved again from spin-polarised starts, and a lower state is taken. A trial near the threshold then goes back to about where that state became the lower. The energy that it still gains is added to the outward motion of the kicked atoms and their ligands. A trial ends once the leading atom has turned back, or has come clear, with whatever it carries, by 2.5 Å more than the covalent radii's sum and at least 4 Å, or by 0.8 Å less once it's over the whole slab and pulled by under 0.2 eV/Å. One that does neither in 1.6 ps or 700 steps, or that nears the slab's next image, counts as not leaving. One that is clear counts as leaving if it has energy to spare. That is its kinetic energy along the normal, less the binding that remains and the numerical drift of the total energy, of which a hot molecule, or one with atoms that weren't kicked, is charged only its rise's share. The binding comes from the slab and the fragment calculated apart, each neutral and as it stands. Kicks are tried until one that takes it off and one that doesn't lie within 6%. That assumes that a stronger kick never does less, which can fail where the atom runs into others or can take them with it. Where that seemed likely, a weaker kick was tried too.", "limits": "This is one site and one direction, and counts only the first flight. What leaves is taken to be neutral, and the electrons stay in their lowest state that was found. Their total spin is free to change, which a real flight may be too quick for, and would then cost more. There are no vibrations, which would spread the threshold, and no spin–orbit coupling, which would lower it for a heavy open-shell atom. It isn't the ion energy at which sputtering begins, since an ion passes on only part of its energy, and that has to be turned outwards.", "check_against_measurements": "Three thresholds in r²SCAN were checked against electron-beam damage. A threshold's largest part is the energy to free an atom, which was checked by 24 elements' cohesive energies, without zero-point or spin–orbit terms. In r²SCAN those are a mean of 0.36 eV (6%) off, and the differences between elements 0.51 eV (25%), of which 94% have the right sign. The three thresholds meet the marks that were set beforehand, and those differences miss theirs, of 20%. Neither check has a surface of this sort, so it's unchecked.", "slab": "H₂₈N₄₆Si₃₁, over 116 Å². The slab was cut from a glass that learned NEP potentials quenched from the melt, and that r²SCAN+rVV10 relaxed to zero stress. Its lower part is held, and the cut bonds there are capped with H. The learned PET-MAD-S 1.6 annealed both the glass and the slab's top, and r²SCAN+rVV10 then chose among several forms. This is one patch of 1.2 nm² of one glass, whose sites differ from each other and from other patches'. Its top has tetrahedra that share an edge, which may be unusually reactive. All that, and any count in its name, describes the surface as it was first made. A further search with nothing added, on learned potentials and then in DFT, found a rearranged form, which is the start here. Its energy against the first, in eV a cell, is -0.89 in r²SCAN+rVV10, -1.07 in RPBE and -0.80 in rev-vdW-DF2. Back bonds broken: 3 Si–N. New ones: 2 Si–N. It has 2 more NH and 1 fewer NH₂. Pairs of tetrahedra that share an edge, which may be unusually reactive: 6, against 5 at first. A real surface needn't have this form. Its lattice is r²SCAN+rVV10's, from our DFT code. Its free atoms were relaxed in r²SCAN in VASP, to a largest force of 0.04 eV/Å.", "threshold_in_r²SCAN": {"eV": 5.91, "between_eV": [5.882, 6.206], "found": "where the spare energy vanishes, by interpolation", "the_N_leaves_just_above_it_as": "NH₂", "ratio_to_the_frozen_removal_energy": 1.19}, "the_kicked_atoms": {"about": "In r²SCAN, before the kick. Bonds are judged by distance, up to 1.25 times the covalent radii's sum, but none is counted between a compound's cations, and only one for an H on a non-metal. Bader's charges scatter by about 0.1 e between like atoms.", "kicked_mass_Da": 16.0, "depth_of_the_N_under_the_highest_atom_Å": 0.75, "bonds_to_the_rest_Å": {"N–Si": [1.69]}, "bonds_within_the_group_Å": {"N–H": [1.01, 1.01]}, "Bader_charges_e": {"the_kicked_N": -1.63, "the_whole_group": -0.75, "mean_of_the_atoms_that_hold_it": {"Si": 3.06}}, "the_slab's_gap_on_these_k_points_eV": 4.21}, "frozen_removal_energy": {"about": "The energy to take the kicked atoms far away with every atom frozen, theirs and the slab's, as single points on the r²SCAN structure. The slab and the free atoms are each neutral, and each the lowest that a few starting spins led to. The other methods start from r²SCAN's electronic states, and only rVV10 has long-range dispersion. Nothing relaxes, so it's more than a desorption energy.", "eV": {"r²SCAN": 4.96, "r²SCAN+rVV10": 5.05, "PBEsol": 5.3, "RPBE": 4.64, "HSE06": 5.03}, "the_methods": "agree that it costs energy", "spread_eV": 0.66, "spread_%_of_r²SCAN's": 13.3, "moments_in_r²SCAN_μB": {"free NH₂": 1, "the slab that is left": 1.0}}, "trials_in_r²SCAN": [{"kick_eV": 5.882, "outcome": "NH₂ comes clear, but would fall back", "after_fs": 70, "steps_calculated": 63, "highest_rise_of_the_group's_centre_Å": 2.3, "kinetic_energy_along_the_normal_eV": 0.13, "binding_that_remains_eV": 0.08, "spare_eV": -0.03, "gained_by_changes_of_spin_state_eV": 0.01, "drift_of_the_total_energy_%_of_the_kick": 1.3}, {"kick_eV": 6.206, "outcome": "NH₂ leaves", "after_fs": 64, "steps_calculated": 54, "highest_rise_of_the_group's_centre_Å": 2.59, "kinetic_energy_along_the_normal_eV": 0.46, "binding_that_remains_eV": 0.09, "spare_eV": 0.3, "gained_by_changes_of_spin_state_eV": 0.03, "drift_of_the_total_energy_%_of_the_kick": 1.2}, {"kick_eV": 7.251, "outcome": "NH₂ leaves", "after_fs": 43, "steps_calculated": 33, "highest_rise_of_the_group's_centre_Å": 2.51, "kinetic_energy_along_the_normal_eV": 1.63, "binding_that_remains_eV": 0.08, "spare_eV": 1.49, "gained_by_changes_of_spin_state_eV": 0.32, "drift_of_the_total_energy_%_of_the_kick": 0.9}], "the_slowest_flight_that_left": {"about": "In r²SCAN, after the kick of 6.206 eV. The rise, the kinetic energy and the pull are along the normal, for the centre of mass of the kicked atoms with any ligands that hung on them, less any that have broken away. Their moment is that within the PAW spheres, which hold only part of it.", "columns": ["fs", "rise_Å", "kinetic_energy_eV", "the_cell's_potential_energy_eV", "pull_back_eV_per_Å", "moment_μB"], "rows": [[6.34, 0.52, 4.51, 1.63, 4.53, 0.0], [15.1, 1.06, 2.26, 3.37, 3.45, 0.0], [25.6, 1.51, 1.08, 4.55, 1.54, 0.42], [42.1, 2.03, 0.65, 5.1, 0.53, 0.56], [61.12, 2.52, 0.47, 5.32, 0.22, 0.6]], "hardest_pull_eV_per_Å": 4.53, "at_a_rise_of_Å": 0.44, "as_NH₂_comes_clear": {"angle_from_the_normal_deg": 32, "kinetic_energy_of_its_sideways_motion_eV": 0.17, "kinetic_energy_of_its_rotation_and_vibration_eV": 0.07, "kinetic_energy_of_the_slab_eV": 0.26, "largest_move_of_an_atom_of_the_slab_Å": 0.28}}, "tests_of_the_method": {"The frozen removal energy in r²SCAN on a shifted 2×2 mesh": {"eV": 4.97, "difference_eV": 0.0, "difference_%": 0.0}}, "structure": {"about": "In Å, with atoms counted from 0.", "cell": [[10.728, 0.0, 0.0], [0.593, 10.854, 0.0], [0.0, 0.0, 24.2]], "symbols": ["Si", "N", "Si", "N", "N", "N", "N", "Si", "N", "Si", "Si", "N", "N", "Si", "N", "Si", "N", "Si", "Si", "Si", "N", "N", "Si", "N", "N", "N", "H", "H", "H", "H", "H", "H", "H", "H", "H", "H", "H", "H", "H", "N", "Si", "Si", "N", "Si", "N", "Si", "N", "N", "Si", "N", "N", "N", "Si", "Si", "Si", "N", "Si", "Si", "N", "N", "Si", "Si", "N", "N", "N", "Si", "Si", "Si", "Si", "Si", "Si", "N", "N", "Si", "Si", "H", "N", "N", "H", "N", "N", "N", "H", "N", "N", "H", "H", "N", "N", "N", "N", "H", "H", "H", "N", "H", "N", "H", "H", "N", "H", "H", "H", "N", "H"], "positions": [[1.007, 4.578, 2.898], [3.734, 6.919, 3.282], [5.192, 1.868, 3.478], [8.811, 6.255, 3.483], [3.711, 2.662, 3.536], [5.474, 0.144, 3.553], [0.959, 6.191, 3.706], [7.428, 7.49, 3.714], [8.138, 0.096, 3.828], [2.231, 7.385, 3.867], [4.791, 5.75, 3.882], [10.335, 8.554, 4.019], [1.193, 3.546, 4.276], [10.277, 6.88, 4.401], [3.258, 10.443, 4.433], [10.619, 2.415, 4.501], [6.178, 6.616, 4.522], [6.696, 0.455, 4.708], [2.89, 3.427, 4.774], [9.291, 9.658, 4.783], [6.376, 2.136, 4.84], [7.897, 8.588, 4.904], [8.696, 4.95, 4.914], [9.094, 3.269, 4.985], [3.942, 4.813, 5.137], [2.371, 7.853, 5.543], [3.997, 7.335, 2.398], [3.483, 2.948, 2.589], [6.258, 10.457, 2.727], [11.187, 8.916, 3.608], [8.732, 0.884, 3.606], [2.967, 10.382, 3.474], [10.494, 4.26, 2.169], [2.188, 4.547, 2.0], [5.754, 2.33, 2.18], [6.981, 8.052, 2.418], [1.956, 8.568, 3.009], [5.228, 4.858, 2.786], [10.335, 1.802, 3.178], [0.493, 1.092, 5.571], [2.215, 0.778, 5.622], [3.504, 9.251, 5.629], [9.788, 5.966, 5.792], [7.538, 2.982, 5.803], [7.297, 4.707, 5.953], [6.706, 8.972, 6.103], [5.033, 8.66, 6.019], [3.032, 2.253, 6.01], [6.467, 6.21, 6.227], [9.614, 10.423, 6.39], [7.033, 10.669, 6.314], [3.309, 10.511, 6.818], [3.977, 5.043, 6.846], [10.539, 0.147, 6.947], [1.996, 7.008, 7.103], [7.084, 7.634, 7.166], [8.36, 11.202, 7.302], [9.997, 5.686, 7.455], [8.069, 2.096, 7.212], [0.952, 9.577, 7.723], [3.589, 2.42, 7.655], [4.739, 7.926, 7.623], [10.52, 4.056, 7.784], [4.656, 3.706, 7.611], [3.071, 7.946, 8.132], [10.754, 8.4, 8.557], [4.19, 10.63, 8.31], [9.486, 2.667, 8.188], [7.717, -1.335, 9.956], [1.424, 4.214, 8.401], [7.937, 7.424, 8.644], [5.138, 9.246, 8.684], [7.38, 0.048, 8.976], [2.162, 9.263, 8.918], [1.245, 1.349, 9.322], [5.237, 3.879, 8.422], [10.523, 1.275, 8.295], [8.652, 5.896, 8.523], [8.399, 5.063, 9.06], [2.264, -0.091, 9.405], [11.138, 6.932, 7.779], [8.765, 3.161, 9.679], [8.965, -0.053, 11.469], [2.185, 2.669, 8.627], [11.74, 8.589, 9.983], [2.107, 4.817, 10.577], [6.824, 0.809, 9.362], [0.769, 1.661, 10.942], [8.26, -0.784, 11.457], [9.155, 8.61, 8.78], [1.252, 4.8, 10.027], [11.935, 7.863, 10.658], [9.42, 3.526, 10.366], [8.413, -1.447, 12.205], [7.253, 8.12, 10.086], [6.306, 8.076, 10.435], [4.532, 1.17, 8.319], [5.309, 1.018, 7.668], [8.157, 2.487, 10.132], [2.352, 5.285, 7.315], [5.505, -1.333, 8.851], [1.341, 1.183, 11.629], [0.687, 2.643, 11.193], [5.06, 6.26, 7.248], [0.783, 5.695, 10.124]], "held_atoms": [0, 1, 2, 3, 4, 5, 6, 7, 8, 9, 10, 11, 12, 13, 14, 15, 16, 17, 18, 19, 20, 21, 22, 23, 24, 25, 26, 27, 28, 29, 30, 31, 32, 33, 34, 35, 36, 37, 38], "kicked_atoms": [88, 82, 93], "direction_of_the_kick": [0, 0, 1], "moves_of_over_0.2_Å_by_the_end_of_the_trial_at_6.206_eV": {"N 72": [0.11, 0.03, 0.18], "H 82": [-0.31, -1.0, 2.77], "H 86": [0.11, 0.04, 0.17], "N 88": [-0.62, -0.38, 2.6], "N 89": [0.07, -0.02, 0.27], "H 93": [-0.9, -0.69, 2.19], "H 100": [-0.04, -0.07, 0.19]}}, "run_times": ["r²SCAN relaxation in VASP (105 atoms): 260 s on 32 vCPUs (AMD EPYC).", "single point in VASP (r²SCAN), 7 runs (102 to 105 atoms): 41 to 186 s each on 32 vCPUs (AMD EPYC, Intel Xeon).", "single points of a free atom or molecule in VASP, in several spin states (r²SCAN), 4 runs (3 atoms): 36 to 183 s each on 16 vCPUs (AMD EPYC).", "a leg of a r²SCAN trajectory in VASP, 5 runs (105 atoms): 1,263 to 2,544 s each on 32 vCPUs (AMD EPYC, Intel Xeon).", "single points in VASP (r²SCAN, r²SCAN+rVV10, PBEsol, RPBE), 2 runs (102 to 105 atoms): 89 to 389 s each on 32 vCPUs (AMD EPYC, Intel Xeon).", "single points of a free atom or molecule in VASP, in several spin states (r²SCAN, r²SCAN+rVV10, PBEsol, RPBE) (3 atoms): 55 s on 16 vCPUs (AMD EPYC).", "r²SCAN single point in VASP, with Bader's charges by critic2 (105 atoms): 101 s on 32 vCPUs (AMD EPYC).", "single points in VASP (r²SCAN, HSE06), 2 runs (102 to 105 atoms): 531 to 631 s each on 32 vCPUs (AMD EPYC).", "single points of a free atom or molecule in VASP, in several spin states (r²SCAN, HSE06) (3 atoms): 89 s on 16 vCPUs (AMD EPYC)."]}